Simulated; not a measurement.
{"formula": "Sr2LaGaO5", "space_group": "Fmmm", "property": "infrared spectrum", "method": {"name": "r²SCAN, from the harmonic vibrations at Γ and the Born charges", "program": "dft", "known_error": "In our tests of r²SCAN on 200 measured infrared and Raman lines of 41 crystals, half of the frequencies were within 1.6% and nine in ten within 7%, soft ones worst, but no intensity was compared with a measurement."}, "notes": ["By symmetry, the optical modes are 7Ag + 5B1g + 6B2g + 6B3g, seen in Raman spectra alone; 8B1u + 8B2u + 8B3u, seen in infrared spectra alone; and 3Au, seen in neither.", "Only a few kinds of bond are examined in naming a mode's motion, so it may also stretch others.", "The lines are at their harmonic, transverse frequencies. Stability away from Γ wasn't calculated. Intensities are areas, averaged over directions and for a mole of the formula as it's written. A relative one has the largest as 100, and is null where symmetry forbids the line. Brackets give the direction of the field that is absorbed. Only the main shares of the kinetic energy are given.", "The remaining notes are on the crystal's structure and ground state.", "The gap in r²SCAN is typically 20 to 30% too narrow, by our tests."], "caution": "Some of these results are doubtful; see the notes after them.", "values": {"infrared_active_lines": 24, "strongest_line_cm-1": 654, "its_intensity_km_per_mol": 843, "total_intensity_km_per_mol": 6474, "highest_polar_longitudinal_frequency_cm-1": 740, "lines": [{"frequency_cm-1": 36, "symmetry": "B1g", "relative_intensity": null, "raman_active": true, "kinetic_energy": "Sr 81%, O 15%"}, {"frequency_cm-1": 56, "symmetry": "B1u (∥ c)", "relative_intensity": 39, "raman_active": false, "kinetic_energy": "Sr 70%, O 24%"}, {"frequency_cm-1": 67, "symmetry": "B2g", "relative_intensity": null, "raman_active": true, "kinetic_energy": "Sr 96%"}, {"frequency_cm-1": 73, "symmetry": "B2u (∥ b)", "relative_intensity": 27, "raman_active": false, "kinetic_energy": "Sr 72%, O 21%"}, {"frequency_cm-1": 76, "symmetry": "B3g", "relative_intensity": null, "raman_active": true, "kinetic_energy": "Sr 60%, La 38%"}, {"frequency_cm-1": 79, "symmetry": "B1g", "relative_intensity": null, "raman_active": true, "kinetic_energy": "La 68%, Sr 18%"}, {"frequency_cm-1": 102, "symmetry": "B3u (∥ a)", "relative_intensity": 28, "raman_active": false, "kinetic_energy": "Sr 79%, O 19%"}, {"frequency_cm-1": 102, "symmetry": "Au", "relative_intensity": null, "raman_active": false, "kinetic_energy": "O 100%"}, {"frequency_cm-1": 104, "symmetry": "B2g", "relative_intensity": null, "raman_active": true, "kinetic_energy": "Sr 53%, Ga 38%"}, {"frequency_cm-1": 109, "symmetry": "B3g", "relative_intensity": null, "raman_active": true, "kinetic_energy": "La 36%, Sr 30%, Ga 30%"}, {"frequency_cm-1": 114, "symmetry": "B3u (∥ a)", "relative_intensity": 59, "raman_active": false, "kinetic_energy": "La 60%, O 20%, Ga 17%", "motion": "stretches La–O"}, {"frequency_cm-1": 128, "symmetry": "B3u (∥ a)", "relative_intensity": 1, "raman_active": false, "kinetic_energy": "O 92%", "motion": "turns GaO₄ groups"}, {"frequency_cm-1": 130, "symmetry": "B1u (∥ c)", "relative_intensity": 3, "raman_active": false, "kinetic_energy": "La 50%, Sr 46%"}, {"frequency_cm-1": 137, "symmetry": "B1g", "relative_intensity": null, "raman_active": true, "kinetic_energy": "Sr 61%, O 38%"}, {"frequency_cm-1": 142, "symmetry": "B2u (∥ b)", "relative_intensity": 73, "raman_active": false, "kinetic_energy": "O 42%, La 33%", "motion": "stretches La–O"}, {"frequency_cm-1": 145, "symmetry": "Au", "relative_intensity": null, "raman_active": false, "kinetic_energy": "O 100%", "motion": "turns GaO₄ groups"}, {"frequency_cm-1": 152, "symmetry": "Ag", "relative_intensity": null, "raman_active": true, "kinetic_energy": "La 74%, Sr 23%"}, {"frequency_cm-1": 156, "symmetry": "B2u (∥ b)", "relative_intensity": 4, "raman_active": false, "kinetic_energy": "O 63%, Sr 27%"}, {"frequency_cm-1": 159, "symmetry": "B3g", "relative_intensity": null, "raman_active": true, "kinetic_energy": "O 65%, Ga 19%", "motion": "shifts GaO₄ groups"}, {"frequency_cm-1": 174, "symmetry": "Ag", "relative_intensity": null, "raman_active": true, "kinetic_energy": "Sr 45%, Ga 36%"}, {"frequency_cm-1": 174, "symmetry": "B2g", "relative_intensity": null, "raman_active": true, "kinetic_energy": "O 48%, Sr 28%, Ga 24%"}, {"frequency_cm-1": 181, "symmetry": "B2u (∥ b)", "relative_intensity": 8, "raman_active": false, "kinetic_energy": "Sr 43%, O 33%, La 21%"}, {"frequency_cm-1": 192, "symmetry": "B3u (∥ a)", "relative_intensity": 41, "raman_active": false, "kinetic_energy": "Sr 67%, O 23%"}, {"frequency_cm-1": 194, "symmetry": "B1u (∥ c)", "relative_intensity": 53, "raman_active": false, "kinetic_energy": "O 62%, Sr 23%"}, {"frequency_cm-1": 194, "symmetry": "B2g", "relative_intensity": null, "raman_active": true, "kinetic_energy": "O 81%"}, {"frequency_cm-1": 194, "symmetry": "B3g", "relative_intensity": null, "raman_active": true, "kinetic_energy": "O 77%", "motion": "turns GaO₄ groups"}, {"frequency_cm-1": 221, "symmetry": "B1g", "relative_intensity": null, "raman_active": true, "kinetic_energy": "O 86%", "motion": "bends GaO₄ groups"}, {"frequency_cm-1": 238, "symmetry": "B1u (∥ c)", "relative_intensity": 53, "raman_active": false, "kinetic_energy": "O 71%"}, {"frequency_cm-1": 243, "symmetry": "B3u (∥ a)", "relative_intensity": 81, "raman_active": false, "kinetic_energy": "O 54%, Ga 44%", "motion": "stretches La–O"}, {"frequency_cm-1": 255, "symmetry": "Ag", "relative_intensity": null, "raman_active": true, "kinetic_energy": "O 32%, Sr 30%, Ga 23%"}, {"frequency_cm-1": 258, "symmetry": "B1g", "relative_intensity": null, "raman_active": true, "kinetic_energy": "O 47%, Sr 31%, La 22%"}, {"frequency_cm-1": 261, "symmetry": "B1u (∥ c)", "relative_intensity": 3, "raman_active": false, "kinetic_energy": "O 98%", "motion": "bends GaO₄ groups"}, {"frequency_cm-1": 269, "symmetry": "B2u (∥ b)", "relative_intensity": 31, "raman_active": false, "kinetic_energy": "Ga 46%, O 42%", "motion": "bends GaO₄ groups"}, {"frequency_cm-1": 303, "symmetry": "B3u (∥ a)", "relative_intensity": 1, "raman_active": false, "kinetic_energy": "O 88%", "motion": "stretches La–O"}, {"frequency_cm-1": 322, "symmetry": "B1u (∥ c)", "relative_intensity": 9, "raman_active": false, "kinetic_energy": "Ga 45%, O 39%", "motion": "bends GaO₄ groups"}, {"frequency_cm-1": 339, "symmetry": "B2u (∥ b)", "relative_intensity": 35, "raman_active": false, "kinetic_energy": "O 97%"}, {"frequency_cm-1": 340, "symmetry": "B2g", "relative_intensity": null, "raman_active": true, "kinetic_energy": "O 71%, Ga 19%", "motion": "bends GaO₄ groups"}, {"frequency_cm-1": 344, "symmetry": "B3g", "relative_intensity": null, "raman_active": true, "kinetic_energy": "O 65%, Ga 24%", "motion": "bends GaO₄ groups"}, {"frequency_cm-1": 360, "symmetry": "Au", "relative_intensity": null, "raman_active": false, "kinetic_energy": "O 100%", "motion": "bends GaO₄ groups"}, {"frequency_cm-1": 372, "symmetry": "Ag", "relative_intensity": null, "raman_active": true, "kinetic_energy": "O 98%", "motion": "bends GaO₄ groups"}, {"frequency_cm-1": 373, "symmetry": "Ag", "relative_intensity": null, "raman_active": true, "kinetic_energy": "O 68%, Ga 25%", "motion": "bends GaO₄ groups"}, {"frequency_cm-1": 394, "symmetry": "B2u (∥ b)", "relative_intensity": 1, "raman_active": false, "kinetic_energy": "O 93%", "motion": "stretches La–O"}, {"frequency_cm-1": 401, "symmetry": "B3u (∥ a)", "relative_intensity": 0, "raman_active": false, "kinetic_energy": "O 96%"}, {"frequency_cm-1": 595, "symmetry": "B3g", "relative_intensity": null, "raman_active": true, "kinetic_energy": "O 87%", "motion": "stretches Ga–O antisymmetrically"}, {"frequency_cm-1": 628, "symmetry": "B2g", "relative_intensity": null, "raman_active": true, "kinetic_energy": "O 87%", "motion": "stretches Ga–O antisymmetrically"}, {"frequency_cm-1": 650, "symmetry": "B2u (∥ b)", "relative_intensity": 72, "raman_active": false, "kinetic_energy": "O 92%", "motion": "stretches Ga–O antisymmetrically"}, {"frequency_cm-1": 654, "symmetry": "B1u (∥ c)", "relative_intensity": 100, "raman_active": false, "kinetic_energy": "O 86%", "motion": "stretches Ga–O antisymmetrically"}, {"frequency_cm-1": 656, "symmetry": "B3u (∥ a)", "relative_intensity": 43, "raman_active": false, "kinetic_energy": "O 90%", "motion": "stretches Ga–O antisymmetrically"}, {"frequency_cm-1": 672, "symmetry": "Ag", "relative_intensity": null, "raman_active": true, "kinetic_energy": "O 89%", "motion": "stretches Ga–O antisymmetrically"}, {"frequency_cm-1": 715, "symmetry": "B1u (∥ c)", "relative_intensity": 2, "raman_active": false, "kinetic_energy": "O 99%", "motion": "stretches Ga–O symmetrically"}, {"frequency_cm-1": 718, "symmetry": "Ag", "relative_intensity": null, "raman_active": true, "kinetic_energy": "O 99%", "motion": "stretches Ga–O symmetrically"}]}, "structure": {"cell": {"a": 9.583, "b": 9.702, "c": 11.353}, "sites": [["Sr", "8f", 0.25, 0.25, 0.25], ["Sr", "8g", 0.1734, 0, 0], ["La", "8h", 0, 0.3208, 0], ["Ga", "8i", 0, 0, 0.2486], ["O", "8e", 0.25, 0.25, 0], ["O", "16m", 0, 0.1474, 0.1463], ["O", "16n", 0.1429, 0, 0.356]], "relaxed_in": "r²SCAN", "starting_structure": "a calculated one from the Materials Project"}, "ground_state": {"method": "r²SCAN", "program": "dft", "energy_above_hull_meV_per_atom": 4, "magnetic_order": "none"}, "notes_on_the_results": {"notes": ["The second strongest line, at 243 cm⁻¹, is 81% as strong as the strongest, so a small error could make them change places.", "The Born charges, as means over directions and each element's atoms, are 2.47 for Sr, 4.18 for La, 2.66 for Ga and −2.36 for O. A line's dipole needn't follow from the mean Born charges, since their principal values run from 2.23 to 3.20 for Ga and from −3.61 to −1.82 for O."]}, "run_times": {"this_property": ["r²SCAN DFPT Γ-point phonons, permittivity and Born charges with their ground state (18 atoms, 32 k-points, further k-points of its own for the field's response): 35 s on 16 vCPUs (AMD EPYC)."]}}